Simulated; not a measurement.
{"formula": "RbNa4Ag3F12", "space_group": "Im-3", "property": "a calculation that gave no result", "of": {"calculation": "magnetocrystalline anisotropy", "settings": {"functional": "r2SCAN", "self-consistent": false}}, "method": {"name": "magnetocrystalline anisotropy, for the crystal as relaxed in r²SCAN", "program": "dft"}, "notes": ["The remaining notes are on the crystal's structure and ground state.", "Without a U, r²SCAN can turn an insulating oxide or halide with moments into a metal.", "r²SCAN can give a metal moments that are too large, or that the real one lacks, and can choose the wrong order."], "caution": "The crystal's structure or ground state is in some doubt; see the notes after the results.", "structure": {"cell": {"a": 8.277}, "sites": [["Rb", "2a", 0, 0, 0], ["Na", "8c", 0.25, 0.25, 0.25], ["Ag", "6b", 0, 0.5, 0.5], ["F", "24g", 0, 0.1694, 0.3227]], "relaxed_in": "r²SCAN", "starting_structure": "a calculated one from the Alexandria database"}, "ground_state": {"method": "r²SCAN", "program": "dft", "energy_above_hull_meV_per_atom": 3, "magnetic_order": "ferromagnetic", "kind_of_order_is_decided_in_this_method": false}, "notes_on_the_results": {"notes": ["No orbital moments are given, since the spins' response to spin–orbit coupling could not be solved. By its cubic symmetry the crystal has no anisotropy of second order.", "The remaining notes are on the crystal's structure and ground state.", "The magnetic order is undecided, since the lowest states are too close to rank with confidence.", "The ground state's Fermi level lies less than 0.1 eV above a gap of about 1.3 eV, with 2 electrons between them for every 20 atoms, and less than 0.1 eV below a gap of about 0.9 eV, with 1 hole between them for every 20 atoms."]}, "run_times": {"this_calculation": ["r²SCAN single point with force-theorem magnetic anisotropy, stopped by an error (20 atoms, 6×6×6 k-mesh, spin-polarised): 37 s on 16 vCPUs (Intel Xeon)."]}}